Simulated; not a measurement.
{"formula": "La15Mg4In", "space_group": "P4/mmm", "property": "optical response and colour of a metal", "method": {"name": "r²SCAN", "program": "dft", "known_error": "In our tests on 21 metals, its reflectance near 633 nm missed the measured one by 4 percentage points in the median, but by 19 to 28 in copper, TiN and AuAl₂, and in an earlier test by 38 in VN."}, "notes": ["The spectrum is that of independent particles, without local fields or spin–orbit coupling. The free electrons' damping isn't calculated, but taken as 0.1 eV. The transitions between bands are smeared by 0.1 eV, and their lifetimes, which would smooth peaks and dips, are left out.", "A reflectance is a flat surface's at normal incidence, and the colour is that of its mirror reflection in daylight. They and ε are means over polarisations. The film is free-standing and has that mean ε, and the sunlight is AM1.5G. The sphere is far smaller than the wavelength, and a value for a range is a mean over photon energy.", "r²SCAN misplaces the f levels of La, so the transitions from or to them are unreliable.", "The lowest plasmon is taken as the first energy at which ε₁ rises through zero with an ε₂ under 2, or under 5 if that zero is sharp. The strongest peak of energy loss can lie far higher. Over 8 eV ε₁ often grazes zero, so the plasmon can be many eV wide, and another zero could have counted. Its energy hasn't been tested against measurement."], "structure": {"cell": {"a": 5.12, "c": 25.609}, "sites": [["La", "1a", 0, 0, 0], ["La", "2e", 0, 0.5, 0.5], ["La", "2g", 0, 0, 0.2002], ["La", "2g", 0, 0, 0.3996], ["La", "4i", 0, 0.5, 0.0979], ["La", "4i", 0, 0.5, 0.2993], ["Mg", "2h", 0.5, 0.5, 0.1994], ["Mg", "2h", 0.5, 0.5, 0.3997], ["In", "1c", 0.5, 0.5, 0]], "relaxed_in": "r²SCAN", "starting_structure": "a calculated one from the Alexandria database"}, "values": {"unscreened_plasma_energy_of_free_electrons_eV": 3.64, "least_unscreened_plasma_energy_over_polarisations_eV": 3.4, "polarisation_of_plasmon_and_onset": "none, as they are those of the mean ε", "lowest_plasmon_eV": 9.65, "interband_onset_eV": null, "reflectance_percent": {"450 nm": 65, "550 nm": 72, "633 nm": 72, "650 nm": 72}, "permittivity_at_633_nm": {"ε1": -17, "ε2": 22}, "interband_ε2": {"0.5 eV": 52, "0.75 eV": 43, "1 eV": 46, "1.25 eV": 41, "1.5 eV": 36, "2 eV": 21, "3 eV": 7.6, "5 eV": 4.8}, "plasmonic_quality_−ε1/ε2_at_633_nm": 0.77, "colour_CIELAB": {"L*": 88, "a*": -2, "b*": 5, "C*": 5}, "sunlight_absorbed_by_an_opaque_piece_percent": 31, "daylight_through_a_10_nm_film_percent": 23, "width_of_hyperbolic_range_eV": 0.0, "absorption_of_a_small_sphere_in_water_um2_per_um3": {"400 to 700 nm": 18, "700 to 1350 nm": 3.6}, "mean_interband_ε2_from_800_to_2500_nm": 42}, "ground_state": {"method": "r²SCAN", "program": "dft", "energy_above_hull_meV_per_atom": 34, "magnetic_order": "none"}, "notes_on_the_results": {"notes": ["The free electrons' plasma energy is 3.64 eV (3.8 across c and 3.4 along c). With the transitions between bands, the lowest plasmon lies at 9.65 eV, where the mean ε₁ rises through zero and ε₂, with the free electrons' part, is 0.40.", "Up to 8 eV, the mean ε₂ of the transitions between bands has local peaks of 6.2 at 4.6 eV and 3.0 at 6.9 eV. It is already over 1 at 0.3 eV, the lowest energy that is looked at, so no onset is given. A clear window, in which it stays under 1 just above the plasmon, is looked for only where the plasmon lies under 5 eV.", "The absorption of a small sphere of it in water has no strong, clear peak between 0.5 and 5 eV, but rises to 110 μm² per μm³ by 5 eV. The sphere's plasmon needs ε₁ near −3.5 and a small ε₂."]}, "run_times": {"this_property": ["r²SCAN single point with independent-particle optics (20 atoms, 98 k-points, 473 bands, k·p interpolation between the k-points): 12 min on 4 vCPUs (Intel Xeon)."]}}